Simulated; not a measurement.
{"formula": "C12H26Cl2N2O4Pd", "space_group": "P-1", "property": "band gap under pressure", "method": {"name": "r²SCAN+rVV10, from cells of slightly less and more volume with the shape and atoms relaxed, at 0 K", "program": "dft", "known_error": "In our tests of r²SCAN on nine mostly stiff crystals without moments, the gap's dE/d ln V was on average 1.0 eV from the measured one and its dE/dP 7 meV per GPa, though a soft crystal's error per GPa can be many times that."}, "notes": ["Its molecules, chains or layers are only weakly bound to one another, so the modulus, and any slope per GPa, is rough.", "The remaining notes are on the crystal's structure and ground state.", "In a crystal of molecules, the gap in r²SCAN+rVV10 was typically 35 to 45% narrower than by G₀W₀ in our tests."], "caution": "Some of these results are doubtful; see the notes after them.", "values": {"gap_slope_with_pressure_meV_per_GPa": 34.1, "gap_slope_with_log_volume_eV": -0.55, "least_direct_gap_slope_with_log_volume_eV": -0.74, "hydrostatic_bulk_modulus_GPa": 16.0}, "structure": {"cell": {"a": 6.521, "b": 7.73, "c": 7.763, "alpha": 84.04, "beta": 81.16, "gamma": 87.53}, "sites": [["N", "2i", 0.257, 0.8539, 0.9033], ["H", "2i", 0.0328, 0.5103, 0.6484], ["H", "2i", 0.0604, 0.022, 0.6346], ["H", "2i", 0.1168, 0.373, 0.8253], ["H", "2i", 0.1354, 0.6074, 0.9744], ["H", "2i", 0.205, 0.2923, 0.4445], ["H", "2i", 0.2003, 0.7322, 0.6863], ["H", "2i", 0.2669, 0.9784, 0.4644], ["H", "2i", 0.3253, 0.5374, 0.234], ["H", "2i", 0.3745, 0.3997, 0.555], ["H", "2i", 0.3781, 0.922, 0.9288], ["H", "2i", 0.4089, 0.6105, 0.9344], ["H", "2i", 0.41, 0.7559, 0.2087], ["H", "2i", 0.4565, 0.8071, 0.6738], ["Pd", "1a", 0, 0, 0], ["C", "2i", 0.07, 0.375, 0.6955], ["C", "2i", 0.2276, 0.9993, 0.6034], ["C", "2i", 0.2503, 0.3055, 0.573], ["C", "2i", 0.2694, 0.6774, 0.9962], ["C", "2i", 0.2854, 0.6729, 0.1894], ["C", "2i", 0.2918, 0.8393, 0.7112], ["O", "2i", 0.1053, 0.7296, 0.2981], ["O", "2i", 0.335, 0.145, 0.6404], ["Cl", "2i", 0.2215, 0.1768, 0.108]], "relaxed_in": "r²SCAN+rVV10", "starting_structure": "a measured one from the Crystallography Open Database"}, "ground_state": {"method": "r²SCAN+rVV10", "program": "dft", "energy_above_hull_meV_per_atom": 202, "band_gap_eV": 2.48, "magnetic_order": "none"}, "notes_on_the_results": {"notes": ["With 2% less and more volume (steps of 0.02 in ln V), and the shape and atoms relaxed, the pressure changes by +0.35 and −0.29 GPa, which is a bulk modulus of 16.0 GPa. Each 1% of volume changes a by 0.17%, b by 0.46% and c by 0.39%, and the angles too.", "The r²SCAN+rVV10 gap changes by +12 meV when squeezed and by −10 meV when stretched, so dE/d ln V is −0.55 eV and dE/dP is 34.1 meV per GPa.", "The least direct gap changes by +16 meV when squeezed and by −13 meV when stretched, so its dE/d ln V is −0.74 eV and its dE/dP is 46.0 meV per GPa.", "A slope of under 1 eV in the volume is within the method's error, so even its sign is unsure."]}, "run_times": {"this_property": ["r²SCAN+rVV10 relaxation in a fixed cell, 11 runs (47 atoms, 112 k-points): from 15 s (1 step) to 2.1 min (5 steps) on 16 vCPUs, summing to 12 min.", "r²SCAN+rVV10 single point with band energies, 3 runs (47 atoms, 36 k-points): from 18 s (bands at 48 k-points) to 23 s (bands at 67 k-points) on 16 vCPUs (Intel Xeon), summing to 60 s.", "Together these used 3.4 vCPU-hours."]}}